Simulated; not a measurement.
{"fragment": "AlH(CH3O)", "formula": "AlCH4O", "face": "D0₂₃-ZrAl₃(110)", "about": "Part of a network of reactions for the thermal atomic layer deposition of ZrAl3 on itself. The slab was cut from the crystal at rev-vdW-DF2's lattice (a = 4.007, c = 17.296 Å), and is 8.6 Å thick, with its lowest 57% of atoms held and Al outermost. In rev-vdW-DF2 it had the lowest surface energy of 26 endings of 5 low-index faces that aren't polar, each in its smallest cell, at chemical potentials midway between those of the film's equilibria with its two neighbouring solids. In rev-vdW-DF2's tests of this slab with Cl, CO and an adatom, a finer k-mesh than the energies' moved an energy of adsorption by up to 0.03 eV (1.9%), a wider cell (where the site was the same) by 0.01 eV (0.7%), and more held layers by 0.05 eV (3.6%), where the percentages are of those energies' mean size. The film is taken to be this form of the crystal, though it may grow in another, or be amorphous.", "method": "Plane-wave PAW DFT. rev-vdW-DF2 made the structures and vibrations, from starts that learned potentials proposed, and r²SCAN+rVV10, optB88-vdW and RPBE are single points on those structures. optB88-vdW is close kin to rev-vdW-DF2, so their agreement shows little, and RPBE has no dispersion, so it binds large fragments too weakly. A star marks what is adsorbed. Each fragment is alone in its cell on a clean face, where a film that grows is crowded and rough. Energies are electronic, with no zero-point energy unless they say so. The slab is Al66Zr18, with its lowest 48 atoms held, in a cell of 1.47 nm² by 25 Å, with a dipole correction. Its k-mesh is 2×2 shifted for structures and 3×3 shifted for energies, which are extrapolated from a Gaussian smearing of 0.2 eV. Each energy had a search for lower electronic states. rev-vdW-DF2's also tested for a magnet, and the other methods have spin only where it found one. Free molecules and solids were relaxed in rev-vdW-DF2 too, in cells and meshes of their own, and each method has one cutoff for them and the slab. Atoms count as bonded within 1.22 times the sum of their covalent radii plus 0.1 Å, and hollows of different stacking aren't told apart. Wavenumbers are with the slab held still, so by the reduced mass the stretch of a bond to one of its atoms is too low, by up to about half where that atom is much the lighter.", "search": "The learned potential PET-MAD relaxed 112 starts, which were made by docking it at random sites. It then tried 64 changes to the lowest. Another learned potential relaxed 144 more starts. DFT relaxed 5 of the proposed structures.", "known_errors": ["Against 9 binding energies of H, O and small molecules on Ru, Rh and Ir, derived from measurements, the mean absolute error was 0.33 eV (29% of the mean size) in rev-vdW-DF2, 0.49 (43%) in r²SCAN+rVV10, 0.33 (29%) in optB88-vdW and 0.29 (25%) in RPBE. In rev-vdW-DF2, all of them were too strong. RPBE's error is mostly that of NH₃ and two alkanes, which it binds too weakly or not at all. In rev-vdW-DF2, 7 differences between them of over 0.2 eV (0.61 on average) were 25% off, and 100% had the right sign. So rev-vdW-DF2 missed our pass mark (0.2 eV and 25%, with differences under 50% off and 85% right in sign). Trends between faces are barely tested. No measured case had a halogen, a precursor or a large ligand, or was on Mo or a compound.", "In all 26 whole reactions that were checked against tabulated enthalpies (of metal halides, carbonyls and RuO₄), all four methods put the way from the gaseous precursor to the film too far uphill, by a mean 1.6 to 1.9 eV a molecule (47% to 57% of the mean size). Their spread doesn't show this error, and how it's shared among the steps is unknown.", "A random 75 early fragments were searched again, about three times as hard and from another seed. In rev-vdW-DF2 that found a state over 0.1 eV lower (3% of a mean formation energy) in 6 of them, by at most 0.8 eV. The larger ones among them had had about 50 to 65 starts on PET-MAD, where later ones have 112."], "first_starts_that_became_something_else_on_PET-MAD": {"Al(CH3O)* + H*": 15, "AlH* + CH3O*": 1, "Al* + CH3O* + H*": 1}, "formation_energy_eV": {"reaction": "Al(solid) + CH4(g) + H2O(g) → AlH(CH3O)* + H2(g)", "rev-vdW-DF2": -0.86, "r²SCAN+rVV10": -0.8, "optB88-vdW": -1.05, "RPBE": -0.14, "range": "0.91 eV, 128% of their mean size (0.25 eV without RPBE)", "signs": "agree"}, "in_rev-vdW-DF2": {"bonded": "Al to 4 Al and 1 Zr; O to 1 Al", "bonds_to_the_slab_Å": {"Al1–Zr(s)": [2.8], "Al1–Al(s)": [2.86, 2.93, 3.02, 3.13], "O6–Al(s)": [1.88]}, "own_bonds_Å": {"C2–H3": 1.1, "C2–H4": 1.1, "C2–H5": 1.1, "Al1–O6": 1.86, "C2–O6": 1.44, "Al1–H7": 1.6}, "bader_charge_e": -0.53, "bader_charges_e": {"Al1": 1.13, "C2": 0.46, "H3": 0.01, "H4": 0.03, "H5": 0.03, "O6": -1.48, "H7": -0.71}, "work_function_eV": {"clean": 4.21, "with_it": 4.08}, "d_band_centre_of_the_bonded_atoms_when_clean_eV": 1.24, "largest_move_of_a_slab_atom_Å": 0.19, "poses_and_their_eV_above_it_on_the_structures_mesh": [["Al to 4 Al and 1 Zr; O to 1 Al", 0.0], ["Al to 4 Al and 1 Zr; O to 1 Al", 0.09]], "structure_Å": "Al1 0.00 0.00 1.29; C2 2.58 0.17 2.80; H3 2.95 1.21 2.76; H4 3.44 -0.52 2.88; H5 1.93 0.05 3.68; O6 1.83 -0.14 1.62; H7 -0.68 -0.13 2.74; Zr(s) -0.26 0.18 -1.49; Al(s) -0.73 2.66 0.04; Al(s) -2.77 0.67 0.00; Al(s) 2.44 -0.31 -0.16; Al(s) 0.30 -2.43 -0.33"}, "run_times": ["a search for a fragment's poses with the learned potential PET-MAD (91 atoms): 1,589 s on 16 vCPUs (Intel Xeon).", "relaxations with a learned potential, and not DFT (91 atoms): 27 s on one shared H100.", "rev-vdW-DF2 relaxation of a slab, 6 runs (84 to 91 atoms): 34 to 368 s each on 16 vCPUs (AMD EPYC, Intel Xeon).", "rev-vdW-DF2 single point on a slab, with a search for lower electronic states, 3 runs (84 to 91 atoms): 63 to 494 s each on 16 vCPUs (AMD EPYC, Intel Xeon).", "r²SCAN+rVV10 single point on a slab, with a search for lower electronic states, 2 runs (84 to 91 atoms): 99 to 129 s each on 16 vCPUs (AMD EPYC).", "optB88-vdW single point on a slab, with a search for lower electronic states, 2 runs (84 to 91 atoms): 56 to 164 s each on 16 vCPUs (AMD EPYC, Intel Xeon).", "RPBE single point on a slab, with a search for lower electronic states, 2 runs (84 to 91 atoms): 31 to 106 s each on 16 vCPUs (AMD EPYC, Intel Xeon).", "rev-vdW-DF2 force constants of an adsorbate by finite differences in the DFT code, 2 runs (91 atoms): 356 to 715 s each on 16 vCPUs (Intel Xeon)."]}